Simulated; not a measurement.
{"formula": "Eu2OsH6", "space_group": "Fm-3m", "property": "magnetic ground state among collinear orders", "method": {"name": "r²SCAN", "program": "dft", "known_error": "On compounds whose moments are Eu's in our tests, it told rightly whether a magnet has a net moment or is an antiferromagnet in 40 of 65, gave a net moment to 25 of the 51 antiferromagnets, and gave moments to all 6 that have no magnetic order. Its competing phases and elements may have used any of our builds. Put on one zero, their energies agreed within 0.13 meV per atom in nine of ten, but about one magnetic run in fifty ended in another state."}, "notes": ["The moments are spins alone, and a site's is that within a sphere whose radius is about 0.4 of its atom's shortest bond.", "The values with spin–orbit coupling rest on a further run, with no atom moved and the spins started along c. All the others leave it out.", "r²SCAN can make the volume of a compound of divalent Eu 5% too small.", "r²SCAN puts europium's filled 4f states too high, so the real gap may be much wider than r²SCAN's.", "The ground state's two gaps alone don't show whether spin–orbit coupling has inverted the bands.", "With spin–orbit coupling a gap in r²SCAN is usually too narrow, unless the bands are inverted, so it needn't be nearer the real one than the gap without."], "caution": "Some of these results are doubtful; see the notes after them.", "values": {"magnetic_order": "ferromagnetic", "kind_of_order_is_decided_in_this_method": true, "net_moment_μB_per_formula_unit": 14.0, "magnetisation_T": 1.55, "site_moments_μB": {"Eu": 6.77, "Os": -0.04}, "with_spin_orbit": {"sizes_of_spin_moments_μB": {"Eu": 6.74}, "net_spin_moment_μB_per_formula_unit": 13.95}, "without_it_on_the_same_k_points": {"sizes_of_spin_moments_μB": {"Eu": 6.77}, "net_spin_moment_μB_per_formula_unit": 14.0}, "list_of_orders": [{"order": "parallel spins", "energy_meV_per_magnetic_atom": 0}, {"order": "spins opposed in 1/6 of the Eu–Eu pairs at 3.75 Å", "energy_meV_per_magnetic_atom": 8.3}, {"order": "spins opposed in half of the Eu–Eu pairs at 3.75 Å", "energy_meV_per_magnetic_atom": 14.6}, {"order": "spins opposed in 1/3 of the Eu–Eu pairs at 3.75 Å", "energy_meV_per_magnetic_atom": 15.9}, {"order": "spins opposed in all of the Eu–Eu pairs at 3.75 Å", "energy_meV_per_magnetic_atom": 22}]}, "structure": {"cell": {"a": 7.501}, "sites": [["Eu", "8c", 0.25, 0.25, 0.25], ["Os", "4a", 0, 0, 0], ["H", "24e", 0.2302, 0, 0]], "relaxed_in": "r²SCAN", "starting_structure": "a calculated one, made by putting other elements into a structure from the Materials Project or the Crystallography Open Database and relaxing it with the learned potential PET-OMat"}, "ground_state": {"method": "r²SCAN", "program": "dft", "energy_above_hull_meV_per_atom": 0}, "notes_on_the_results": {"notes": ["By their coarse meshes of k-points, the list's energies can be several meV off.", "This is the lowest state found from seven collinear starts. The list's distances and energies, per Eu, are from rougher runs with fewer k-points, on the structure relaxed from parallel spins. With the two compared states relaxed and with the full k-points, the best other state of short period (spins opposed in 1/3 of the pairs at 3.75 Å) lies 15.7 meV per Eu higher. An order that turns over less often, as with two layers up and two down, or unevenly, as with one spin in four, lies closer to parallel spins, at +8.3 meV per Eu with the full k-points, but isn't counted as the best other state. At least one more order whose period is longer than the shortest in its direction lies closer too, and isn't counted either. The list leaves out further states, from +19.7 up."]}}